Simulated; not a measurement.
{"formula": "BaCa3Ni", "space_group": "Pmn2_1", "property": "orbital make-up of the electronic states", "method": {"name": "r²SCAN+rVV10, with Löwdin's projections of the states", "program": "our DFT code", "known_error": "In our tests on 61 crystals, our DFT code and VASP agreed within 0.05 eV on a centre and 1 point on a share nine times in ten, but another choice of orbitals often changes a share by 10 to 60% of itself, and typically moves a centre by 0.1 eV, or by 0.3 for an early metal's d and 0.7 for a metal's p."}, "notes": ["Our DFT code projects the states on free atoms' orbitals, made orthogonal by Löwdin's method, and our own script averages over energy, so counts and shares are approximate.", "A shell's centre is the mean energy of the middle 80% of its filled states, over all its element's atoms, and its marks are the means around their 10% and 90% points. Its count includes its share of the bonds, so a formally empty shell has one too.", "Energies are from the Fermi level, and states are counted down to −12 eV, or −17 for Ba 5p. A shell may have gaps between its marks, so its centre is a mean and needn't be a level. Weight in a distant band can pull a mark far out, and the centre too.", "Densities of states are of both spins, and are converged to about 5%, except beside narrow peaks and in dips. Those at the Fermi level are averaged over about 0.1 eV, so beside a steep edge they take in its tail.", "The rest of the states lies in shells that aren't named, such as most elements' outer s, or in no orbital, as between the atoms. Most metals' empty p shells aren't projected on, so their neighbours' counts and shares take in part of that weight.", "The empty d shells of Ba and Ca are projected on for the shares, and not for the counts.", "The d shells of Ba and Ca are wide enough to take in part of the neighbours' states, so their weight at the Fermi level can be too high.", "These states are calculated without spin–orbit coupling, which would split Ba 5p."], "values": {"filled_shells": {"Ba 5p": {"electrons_per_atom": 6.0, "centre_eV": -14.26, "lower_mark_eV": -14.3, "upper_mark_eV": -14.2}, "Ni 3d": {"electrons_per_atom": 9.2, "centre_eV": -1.66, "lower_mark_eV": -1.8, "upper_mark_eV": -1.4}}, "states_at_the_fermi_level_per_eV_per_atom": 0.64, "mean_states_per_eV_per_atom_in_ranges_from_the_fermi_level": {"−1.5 to 0 eV": 0.72, "−0.3 to 0 eV": 0.55, "0 to 0.3 eV": 1.07, "0 to 1.5 eV": 1.17}, "shares_at_the_fermi_level_percent": {"Ba 5d": 35, "Ca 3d": 34, "Ni 3d": 4, "the rest": 27}, "states_at_the_fermi_level_per_eV_per_atom_of_its_element": {"Ba 5d": 1.1, "Ca 3d": 0.36, "Ni 3d": 0.12}}, "structure": {"cell": {"a": 8.114, "b": 7.021, "c": 6.677}, "sites": [["Ba", "2a", 0, 0.167, 0], ["Ca", "2a", 0, 0.8128, 0.4873], ["Ca", "4b", 0.2492, 0.3453, 0.4916], ["Ni", "2a", 0, 0.5062, 0.2436]], "relaxed_in": "r²SCAN+rVV10", "starting_structure": "a calculated one from the Alexandria database"}, "ground_state": {"method": "r²SCAN+rVV10", "program": "our DFT code", "energy_above_hull_meV_per_atom": 54, "magnetic_order": "none"}, "notes_on_the_results": {"notes": ["Within 1.5 eV of the Fermi level the density of states, per eV and atom and averaged over about 0.1 eV, is highest (2.55) at the lower end of that range. Within 1.5 eV of the Fermi level it is lowest (0.56) at −0.10 eV."]}, "run_times": {"this_property": ["Our DFT code, r²SCAN+rVV10 single point with density of states, 2 runs (10 atoms, 150 k-points, 800-point k-mesh for the density of states): 50 to 56 s each on 16 vCPUs (AMD EPYC).", "Of these, the runs added for the analysis of the shells (methods run: r²SCAN+rVV10) used 15 vCPU-minutes.", "Of these, the runs added for the analysis of the Fermi level (methods run: r²SCAN+rVV10) used 13 vCPU-minutes.", "A calculation may also rest on runs that weren't added for it."]}}